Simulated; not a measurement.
{"material": "amorphous Ta₀.₉Zr₀.₁O₁.₄₉N₀.₆₄ on GaN", "family": "amorphous insulators on GaN and silicon carbide", "design": {"channel": "GaN", "host": "Ta", "guest": "Zr", "share": 0.1, "nitrogen": 0.3}, "what": "one cell of amorphous Ta₀.₉Zr₀.₁O₁.₄₉N₀.₆₄", "formula": "Ta28Zr3N20O46", "method": "Quenched from the melt with the learned potential PET-MAD, which also gave the vibrations, and relaxed with its cell in r²SCAN (our DFT code). The gap with vibrations is from one snapshot, so its difference from the gap at rest is noisy. A gap is at Γ. It passes over one filled level for every 20 anions, and up to as many empty ones that are spread over fewer than ten atoms. The optical permittivity is from r²SCAN in VASP.", "check_against_measurements": {"summary": "Barriers for holes were compared with 18 photoemission values from three groups, mostly of simple oxides on GaN. A change of insulator within one group's values was 0.63 eV off, against 1.03 eV for predicting no change, but among the metal oxides alone it was hardly better than predicting no change. Barriers for electrons failed the same check (1.6 eV off, no better than no change), and oxynitrides, the interface's own dipole and the other properties are unchecked.", "properties": {"barrier for holes": {"bar": "missed, with an error in a change of 0.63 eV, where 0.5 was allowed and predicting no change gives 1.03", "least_change_taken_as_resolved": "0.65 eV"}}, "failed": {"barrier for electrons": "an error in a change of 1.63 eV, against a bar of 0.50 and 1.60 for predicting no change"}}, "known_limit": "Against 12 measured cases on GaN and SiC, ten of this method's conduction edges were within about 0.8 eV, as often high as low. MgO's was about 3 eV too low, and that of an oxide of Al and Ti 1.5 eV too high. So a change in the barrier for electrons between insulators was no better than predicting none.", "caveats": ["By our own rule, a cell is partly crystallised if its cations' strongest Bragg peak is over half a perfect crystal's. Glassy ones have 0.15 to 0.4 of it, and some lie between.", "The hybrid's gaps of these glasses can miss those of real films by about 2 eV either way. Silica's is 9.9 eV against a measured 8.9 (Afanas'ev and Stesmans, 2000), and MgO's barriers on GaN are 2.3 eV for holes and 0.1 for electrons, against a measured 1.2 and 2.8 (Supardan and colleagues, 2019)."], "quench_ps": 13.8, "partly_crystallised": false, "density_g_cm3": 7.573, "optical_permittivity_zz": 5.189, "gap_ev": {"r2scan": 3.08, "hse06": 3.898, "dielectric_dependent_pbe0": 4.2, "dielectric_dependent_pbe0_with_vibrations": 4.004}, "cations": {"Ta": {"anions_around": 5.536, "median_bond_angstrom": 1.984}, "Zr": {"anions_around": 6.0, "median_bond_angstrom": 2.136}}, "largest_force_left_ev_angstrom": 0.02, "structure_from_learned_potential": {"lattice_angstrom": [[11.151, 0.0, 0.0], [0.0, 11.151, 0.0], [0.0, 0.0, 11.151]], "sites_fractional": [["N", 0.9813, 0.4584, 0.9081], ["Ta", 0.1329, 0.406, 0.8435], ["O", 0.7012, 0.0766, 0.7276], ["O", 0.0802, 0.8701, 0.4365], ["Ta", 0.6446, 0.9211, 0.322], ["O", 0.8718, 0.6604, 0.0431], ["O", 0.667, 0.294, 0.3374], ["Zr", 0.9249, 0.7777, 0.4163], ["O", 0.1026, 0.2152, 0.1973], ["N", 0.1567, 0.7744, 0.961], ["O", 0.0386, 0.9809, 0.1778], ["O", 0.8104, 0.8935, 0.3252], ["N", 0.0189, 0.6311, 0.5521], ["O", 0.7002, 0.7737, 0.7591], ["Ta", 0.169, 0.5891, 0.6241], ["Ta", 0.8432, 0.0527, 0.6334], ["O", 0.3936, 0.2627, 0.3848], ["O", 0.5613, 0.2572, 0.6042], ["Ta", 0.6617, 0.7857, 0.6021], ["O", 0.2217, 0.85, 0.2132], ["N", 0.1546, 0.4171, 0.6585], ["O", 0.9389, 0.3695, 0.5549], ["Ta", 0.3377, 0.4806, 0.3273], ["Ta", 0.2968, 0.7135, 0.8485], ["Ta", 0.7702, 0.0568, 0.9095], ["O", 0.5873, 0.07, 0.9146], ["N", 0.425, 0.6003, 0.8013], ["O", 0.2954, 0.9766, 0.532], ["O", 0.8001, 0.1767, 0.5266], ["N", 0.3656, 0.6733, 0.0194], ["O", 0.9033, 0.4223, 0.2979], ["O", 0.4526, 0.2696, 0.869], ["Ta", 0.1962, 0.2241, 0.3604], ["Ta", 0.854, 0.294, 0.4013], ["O", 0.3101, 0.1705, 0.0869], ["O", 0.0946, 0.5952, 0.0949], ["Ta", 0.404, 0.3061, 0.0399], ["O", 0.9207, 0.7378, 0.8408], ["N", 0.8503, 0.1774, 0.2704], ["Ta", 0.2347, 0.91, 0.3882], ["O", 0.8297, 0.5178, 0.7338], ["O", 0.6921, 0.5737, 0.9064], ["N", 0.2502, 0.0616, 0.3018], ["O", 0.7498, 0.4509, 0.474], ["N", 0.1579, 0.5927, 0.8122], ["Ta", 0.3597, 0.9503, 0.6893], ["O", 0.7986, 0.904, 0.5651], ["O", 0.5507, 0.2324, 0.1032], ["N", 0.7124, 0.2952, 0.8413], ["N", 0.2997, 0.5618, 0.5052], ["Ta", 0.8752, 0.5355, 0.5806], ["Ta", 0.7973, 0.4323, 0.9005], ["Zr", 0.7186, 0.2659, 0.145], ["O", 0.3989, 0.865, 0.842], ["N", 0.581, 0.0557, 0.4066], ["Zr", 0.5174, 0.9227, 0.9973], ["O", 0.6031, 0.7792, 0.4034], ["Ta", 0.5732, 0.2085, 0.7743], ["Ta", 0.965, 0.1266, 0.1551], ["O", 0.5625, 0.6372, 0.5744], ["Ta", 0.0732, 0.074, 0.8217], ["O", 0.4474, 0.082, 0.7151], ["Ta", 0.0796, 0.2684, 0.6042], ["Ta", 0.5094, 0.5964, 0.944], ["O", 0.2036, 0.9908, 0.7574], ["Ta", 0.0347, 0.6475, 0.9347], ["Ta", 0.2251, 0.7077, 0.1134], ["O", 0.3508, 0.9491, 0.0562], ["Ta", 0.3961, 0.697, 0.5441], ["Ta", 0.7687, 0.7477, 0.924], ["Ta", 0.6537, 0.5829, 0.4093], ["N", 0.0802, 0.2412, 0.7848], ["N", 0.9083, 0.0205, 0.8043], ["N", 0.2781, 0.747, 0.6609], ["O", 0.5034, 0.8561, 0.615], ["Ta", 0.5469, 0.2177, 0.4373], ["O", 0.2837, 0.6164, 0.2549], ["N", 0.7906, 0.4198, 0.0765], ["Ta", 0.8583, 0.5533, 0.1904], ["N", 0.782, 0.6763, 0.5131], ["N", 0.7121, 0.5984, 0.2524], ["O", 0.1932, 0.3933, 0.3515], ["O", 0.5895, 0.7552, 0.9765], ["Ta", 0.2207, 0.029, 0.1266], ["O", 0.357, 0.7899, 0.4079], ["O", 0.9517, 0.6691, 0.2869], ["O", 0.1103, 0.074, 0.986], ["O", 0.5026, 0.5127, 0.3767], ["O", 0.0104, 0.0955, 0.6188], ["O", 0.2193, 0.2076, 0.5304], ["O", 0.5079, 0.4475, 0.0129], ["O", 0.5795, 0.9282, 0.1697], ["O", 0.2543, 0.3754, 0.9541], ["O", 0.3678, 0.3959, 0.1851], ["N", 0.84, 0.157, 0.0315], ["N", 0.7606, 0.9062, 0.983], ["O", 0.0293, 0.2276, 0.4219]]}, "structure_after_r2scan": {"lattice_angstrom": [[10.95, 0.062, -0.21], [0.062, 11.326, -0.01], [-0.21, -0.01, 11.242]], "sites_fractional": [["N", 0.983, 0.4587, 0.9032], ["Ta", 0.1345, 0.4047, 0.8412], ["O", 0.6954, 0.0847, 0.7287], ["O", 0.0781, 0.866, 0.4281], ["Ta", 0.6457, 0.919, 0.3229], ["O", 0.8736, 0.6603, 0.0444], ["O", 0.6679, 0.2902, 0.3369], ["Zr", 0.9296, 0.7636, 0.4125], ["O", 0.1078, 0.2116, 0.1997], ["N", 0.1583, 0.7723, 0.9542], ["O", 0.0431, 0.9817, 0.1748], ["O", 0.8135, 0.8868, 0.3298], ["N", 0.0176, 0.6235, 0.5492], ["O", 0.6961, 0.7743, 0.7619], ["Ta", 0.1695, 0.5824, 0.625], ["Ta", 0.8346, 0.0591, 0.6338], ["O", 0.3974, 0.2522, 0.3842], ["O", 0.5527, 0.2543, 0.6069], ["Ta", 0.6625, 0.7871, 0.604], ["O", 0.2329, 0.8558, 0.2089], ["N", 0.1529, 0.4152, 0.6586], ["O", 0.936, 0.3668, 0.5519], ["Ta", 0.3302, 0.4856, 0.3238], ["Ta", 0.3007, 0.7097, 0.8472], ["Ta", 0.7675, 0.0606, 0.9096], ["O", 0.5844, 0.0721, 0.9124], ["N", 0.4306, 0.5989, 0.81], ["O", 0.2885, 0.9715, 0.5329], ["O", 0.7854, 0.1822, 0.5241], ["N", 0.3738, 0.6773, 0.0265], ["O", 0.8904, 0.4181, 0.2975], ["O", 0.4456, 0.2703, 0.873], ["Ta", 0.2078, 0.221, 0.3643], ["Ta", 0.8542, 0.2887, 0.3998], ["O", 0.3144, 0.1745, 0.0926], ["O", 0.1018, 0.5983, 0.0885], ["Ta", 0.4047, 0.3087, 0.0436], ["O", 0.9188, 0.7364, 0.8417], ["N", 0.8546, 0.1741, 0.2698], ["Ta", 0.2334, 0.9078, 0.3849], ["O", 0.8241, 0.515, 0.7302], ["O", 0.6925, 0.5758, 0.9041], ["N", 0.2549, 0.0604, 0.3048], ["O", 0.7421, 0.4604, 0.47], ["N", 0.1628, 0.5883, 0.8124], ["Ta", 0.3574, 0.947, 0.69], ["O", 0.787, 0.9108, 0.5716], ["O", 0.5541, 0.2293, 0.104], ["N", 0.7049, 0.2997, 0.8421], ["N", 0.2973, 0.5608, 0.5059], ["Ta", 0.8696, 0.5318, 0.5799], ["Ta", 0.7959, 0.4343, 0.897], ["Zr", 0.7217, 0.2724, 0.1444], ["O", 0.4044, 0.861, 0.8413], ["N", 0.5843, 0.0516, 0.4095], ["Zr", 0.5218, 0.9229, 0.9952], ["O", 0.6001, 0.7796, 0.4009], ["Ta", 0.5641, 0.2106, 0.7753], ["Ta", 0.9674, 0.1256, 0.1542], ["O", 0.5633, 0.6397, 0.5734], ["Ta", 0.0752, 0.0772, 0.8211], ["O", 0.4402, 0.08, 0.717], ["Ta", 0.0828, 0.2657, 0.6021], ["Ta", 0.5148, 0.5943, 0.9554], ["O", 0.2007, 0.9863, 0.7583], ["Ta", 0.0362, 0.643, 0.9318], ["Ta", 0.23, 0.7157, 0.1089], ["O", 0.3532, 0.9557, 0.0504], ["Ta", 0.393, 0.6954, 0.5465], ["Ta", 0.7688, 0.7498, 0.9269], ["Ta", 0.65, 0.594, 0.4029], ["N", 0.0895, 0.241, 0.7834], ["N", 0.9054, 0.0305, 0.8038], ["N", 0.2772, 0.7427, 0.6638], ["O", 0.4993, 0.855, 0.6131], ["Ta", 0.5561, 0.212, 0.4405], ["O", 0.2712, 0.6188, 0.2545], ["N", 0.796, 0.4233, 0.0711], ["Ta", 0.8571, 0.5514, 0.1889], ["N", 0.783, 0.6793, 0.5148], ["N", 0.7103, 0.6018, 0.2479], ["O", 0.1943, 0.3882, 0.3507], ["O", 0.5954, 0.7534, 0.9843], ["Ta", 0.2269, 0.0345, 0.1278], ["O", 0.3527, 0.785, 0.409], ["O", 0.9627, 0.6583, 0.2841], ["O", 0.1096, 0.0785, 0.9865], ["O", 0.4976, 0.522, 0.3738], ["O", 0.004, 0.1014, 0.6192], ["O", 0.2267, 0.2084, 0.5358], ["O", 0.5141, 0.4456, 0.0217], ["O", 0.5815, 0.928, 0.1692], ["O", 0.2547, 0.3792, 0.9594], ["O", 0.3688, 0.3984, 0.1878], ["N", 0.8349, 0.1609, 0.033], ["N", 0.7606, 0.91, 0.9782], ["O", 0.033, 0.2273, 0.4228]]}, "run_times": ["r²SCAN and HSE06 on the channel's crystal in our DFT code (4 atoms): 11 s on 16 vCPUs (Intel Xeon).", "melt, quench and vibrations of the glass with PET-MAD, 6 runs (97 atoms): 1,882 to 1,998 s each on 4 vCPUs (AMD EPYC).", "r²SCAN relaxation of the glass in our DFT code, 6 runs (97 atoms): 167 to 480 s each on 16 vCPUs (AMD EPYC).", "levels of the glass in our DFT code, once with HSE06 and twice with dielectric-dependent PBE0, 6 runs (97 atoms): 187 to 452 s each on 16 vCPUs (AMD EPYC, Intel Xeon).", "melt and quench of the insulator on the channel with PET-MAD, 10 runs (276 atoms): 668 to 2,057 s each on 16 vCPUs (AMD EPYC, Intel Xeon).", "r²SCAN relaxation of the stack in our DFT code, 10 runs (366 atoms): 450 to 1,135 s each on 16 vCPUs (AMD EPYC, Intel Xeon)."]}